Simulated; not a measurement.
{"formula": "CaLaCrSnO6", "space_group": "Pc", "property": "magnetic ground state among collinear orders", "method": {"name": "r²SCAN+U (U = 1 eV on Cr)", "program": "dft", "known_error": "On oxides and halides with a U in our tests, it told rightly whether a magnet has a net moment or is an antiferromagnet in 158 of 184, missed measured ordered moments by 0.3 μB on average, and gave an order to 10 of 11 that really have none. Its competing phases and elements may have used one too. Put on one zero, their energies agreed within 0.13 meV per atom in nine of ten, but about one magnetic run in fifty ended in another state."}, "notes": ["The moments are spins alone, and a site's is that within a sphere whose radius is about 0.4 of its atom's shortest bond.", "The values with spin–orbit coupling rest on a further run, with no atom moved and the spins started along c. All the others leave it out.", "In our tests on oxides, the gap in r²SCAN with a U missed measured ones by 0.5 eV on average, and was about as often too wide as too narrow."], "caution": "Some of these results are doubtful; see the notes after them.", "values": {"magnetic_order": "ferromagnetic", "kind_of_order_is_decided_in_this_method": true, "net_moment_μB_per_formula_unit": 3.0, "magnetisation_T": 0.29, "site_moments_μB": {"Cr": 2.43}, "with_spin_orbit": {"sizes_of_spin_moments_μB": {"Cr": 2.43}, "net_spin_moment_μB_per_formula_unit": 3.0}, "without_it_on_the_same_k_points": {"sizes_of_spin_moments_μB": {"Cr": 2.43}, "net_spin_moment_μB_per_formula_unit": 3.0}, "list_of_orders": [{"order": "parallel spins", "energy_meV_per_magnetic_atom": 0}, {"order": "spins opposed in half of the Cr–Cr pairs at 5.53 Å, 1/4 at 5.57 Å and none at 5.62 Å", "energy_meV_per_magnetic_atom": 1.0}, {"order": "spins opposed in none of the Cr–Cr pairs at 5.53 Å, half at 5.57 Å and none at 5.62 Å", "energy_meV_per_magnetic_atom": 1.2}, {"order": "spins opposed in none of the Cr–Cr pairs at 5.53 Å, half at 5.57 Å and all at 5.62 Å", "energy_meV_per_magnetic_atom": 1.3}, {"order": "spins opposed in all of the Cr–Cr pairs at 5.53 Å, half at 5.57 Å and none at 5.62 Å", "energy_meV_per_magnetic_atom": 1.5}]}, "structure": {"cell": {"a": 5.531, "b": 5.615, "c": 9.597, "beta": 124.97}, "sites": [["Ca", "2a", 0, 0.2024, 0], ["La", "2a", 0.4782, 0.287, 0.4991], ["Cr", "2a", 0.2375, 0.2501, 0.7501], ["Sn", "2a", 0.7362, 0.2501, 0.2484], ["O", "2a", 0.0748, 0.035, 0.294], ["O", "2a", 0.3906, 0.4597, 0.2013], ["O", "2a", 0.4785, 0.0417, 0.7052], ["O", "2a", 0.5758, 0.2722, 0.9956], ["O", "2a", 0.909, 0.2225, 0.5031], ["O", "2a", 0.9938, 0.4536, 0.7973]], "relaxed_in": "r²SCAN+U (U = 1 eV on Cr)", "starting_structure": "a calculated one from the Alexandria database"}, "ground_state": {"method": "r²SCAN+U", "program": "dft", "energy_above_hull_meV_per_atom": 33}, "notes_on_the_results": {"notes": ["By their coarse meshes of k-points, the list's energies can be several meV off.", "This is the lowest state found from 14 collinear starts. The list's distances and energies, per Cr, are from rougher runs with fewer k-points, on the structure relaxed from parallel spins. With the full k-points, and relaxed only where that promised a gain, the best other state of short period lies 1.3 meV per Cr higher. An order that turns over less often, as with two layers up and two down, lies closer to parallel spins, at +1.0 meV per Cr with the full k-points, but isn't counted as the best other state. At least one more order whose period is longer than the shortest in its direction lies closer too, and isn't counted either. The gap depends on the magnetic order: on the k-points of the final runs in r²SCAN+U, an order with opposed spins at +1.3 meV per Cr has a gap about 0.3 eV wider than the given order's. The list leaves out further states, from +1.8 up."]}}